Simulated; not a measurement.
{"formula": "Cu2ZnAl", "space_group": "P4/mmm", "property": "electric field gradients and quadrupole couplings", "method": {"name": "r²SCAN", "program": "dft", "known_error": "In our tests on 74 crystals, 83 quadrupole couplings of various elements lay typically 10% from the measured ones, and within 25% four times in five, though small ones can be far off."}, "notes": ["The gradients are for atoms at rest. Vzz is the tensor's principal value of largest size. A coupling is the size of eQVzz/h, for the isotope's tabulated quadrupole moment Q (Stone, IAEA, INDC(NDS)-0833, 2021)."], "caution": "Some of these results are doubtful; see the notes after them.", "structure": {"cell": {"a": 2.957, "c": 5.774}, "sites": [["Cu", "2g", 0, 0, 0.2505], ["Zn", "1c", 0.5, 0.5, 0], ["Al", "1d", 0.5, 0.5, 0.5]], "relaxed_in": "r²SCAN", "starting_structure": "a calculated one from the Alexandria database"}, "values": {"sites": {"Cu": {"Vzz_1e21_V_per_m2": -0.54, "asymmetry": 0.0, "Vzz_axis": "along c", "isotope": "63Cu", "quadrupole_coupling_size_MHz": 2.86, "highest_NQR_line_MHz": 1.43}, "Zn": {"Vzz_1e21_V_per_m2": 0.04, "asymmetry": 0.0, "isotope": "67Zn", "quadrupole_coupling_size_MHz": 0.121, "highest_NQR_line_MHz": 0.036}, "Al": {"Vzz_1e21_V_per_m2": -0.19, "asymmetry": 0.0, "isotope": "27Al", "quadrupole_coupling_size_MHz": 0.683, "highest_NQR_line_MHz": 0.205}}}, "ground_state": {"method": "r²SCAN", "program": "dft", "energy_above_hull_meV_per_atom": 10, "magnetic_order": "none"}, "notes_on_the_results": {"notes": ["By Löwdin's projections, Cu's d orbitals hold 9.76 electrons, and dxy + dx²−y² − (dxz + dyz)/2 − dz² is −0.01, with z along the axis of Vzz. These counts move charge from anions to cations, so they compare only between sites with like neighbours, and to about 0.03 electron. A positive imbalance makes Vzz more positive, but uneven p orbitals, which aren't counted, often outweigh it.", "At Zn and Al, a coarser mesh of k-points may change the gradient by up to a quarter, or by 0.04 × 10²¹ V/m² where it is small.", "The remaining notes are on the crystal's structure and ground state.", "The crystal's relaxation began in space group Pmmm with 4 atoms in the primitive cell, and ended within 0.03 Å of the higher symmetry of space group P4/mmm."]}, "run_times": {"this_property": ["r²SCAN single point with electric field gradients (4 atoms, 20,184 k-points): 21 s on 16 vCPUs (Intel Xeon).", "r²SCAN single point with electric field gradients (4 atoms, 7,938 k-points): 40 s on 4 vCPUs (Intel Xeon).", "r²SCAN single point (4 atoms, 3,872 k-points): 36 s on 4 vCPUs (Intel Xeon).", "Together these used 11 vCPU-minutes."]}}